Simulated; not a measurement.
{"formula": "Na3La2TmTe6", "space_group": "C2/m", "property": "effective masses", "method": {"name": "r²SCAN+rVV10 without spin–orbit coupling or phonons, as the bare bands' conductivity masses, averaged over each edge's carriers at 300 K", "program": "Our DFT code and BoltzTraP2 26.3.1", "known_error": "We have no test with 4f electrons in the core, and in our tests against HSE06 with spin–orbit coupling, r²SCAN's mean masses were 8% off for the electrons of 12 semiconductors and 13% off for the holes of nine, which were mostly too light."}, "notes": ["A carrier's mass is the harmonic mean over directions.", "The distance to the next band is the least at one k-point, among the states within 0.1 eV of the edge.", "Spin–orbit coupling on its heavy atoms can change the masses markedly.", "Real 4f levels, which are left out, can lie within the gap, and then take the place of a band edge.", "Coordinates of k are in the reciprocal axes of the conventional cell.", "The remaining notes are on the crystal's structure and ground state.", "Tm is calculated as trivalent, with its 4f electrons held in the core, so their moment and levels are left out. Its PAW file is pslibrary's, regenerated with an added f projector that was set by agreement with VASP.", "Tm's empty 4f level may really lie below the conduction band, and narrow the gap.", "The gap in r²SCAN+rVV10 is typically 20 to 30% too narrow, by our tests.", "With spin–orbit coupling a gap in r²SCAN+rVV10 is usually too narrow, so it needn't be nearer the real one than the gap without.", "The ground state's values with spin–orbit coupling are our DFT code's without it, plus the changes that VASP finds in r²SCAN, since our DFT code can't add it with our PAW files that hold 4f electrons in the core."], "caution": "The crystal's structure or ground state is in some doubt; see the notes after the results.", "structure": {"cell": {"a": 7.841, "b": 13.582, "c": 7.854, "beta": 109.5}, "sites": [["Na", "2a", 0, 0, 0], ["Na", "4g", 0, 0.3297, 0], ["La", "4h", 0, 0.166, 0.5], ["Tm", "2d", 0, 0.5, 0.5], ["Te", "4i", 0.2621, 0, 0.7408], ["Te", "8j", 0.2397, 0.3404, 0.7411]], "relaxed_in": "r²SCAN+rVV10", "starting_structure": "a calculated one from the Alexandria database"}, "values": {"electron_mass_mₑ": 0.52, "electron_masses_by_direction_mₑ": {"at 6° from the normal to the ab plane": 0.6, "across that direction": 0.49}, "electron_density_of_states_mass_mₑ": 1.3, "effective_density_of_conduction_states_at_300_K_per_cm3": 3.7e+19, "conduction_bottom_at": "zone-boundary point k = (0, 1, 0)", "distance_to_the_next_conduction_band_eV": 0.18, "hole_mass_mₑ": 0.95, "hole_masses_by_direction_mₑ": {"at 7° from the normal to the ab plane": 0.86, "at 7° from a": 0.98, "along b": 1.0}, "hole_density_of_states_mass_mₑ": 2.0, "effective_density_of_valence_states_at_300_K_per_cm3": 7.3e+19, "valence_top_at": "Γ", "distance_to_the_next_valence_band_eV": 0.0}, "ground_state": {"method": "r²SCAN+rVV10", "program": "our DFT code", "energy_above_hull_meV_per_atom": 7, "magnetic_order_without_4f_moments": "none"}, "notes_on_the_results": {"notes": ["Two bands meet at the valence top, to within 5 meV.", "The remaining notes are on the crystal's structure and ground state.", "The ground state's band edges weren't searched for again with spin–orbit coupling, so its gap with that may be too wide."]}, "run_times": {"this_property": ["Our DFT code, r²SCAN+rVV10 single point with band energies, 6 runs (12 atoms, 3×3×3 k-mesh): from 11 s (bands at 46 k-points) to 98 s (bands at 320 k-points) on 16 vCPUs (Intel Xeon), summing to 4.6 min.", "BoltzTraP2, band interpolation and Boltzmann transport (12 atoms, 6 bands, 803 irreducible k-points): 25 s on 4 vCPUs (AMD EPYC).", "Together these used 76 vCPU-minutes."]}}